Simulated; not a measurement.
{"step": "Ir(cyclo[CCHCHCHCH])* → Ir* + cyclo[CCHCHCHCH]*", "face": "IrAl(110)", "about": "Part of a network of reactions for the thermal atomic layer deposition of IrAl on itself. The slab was cut from the crystal at rev-vdW-DF2's lattice (a = 3.006 Å), and is 6.5 Å thick, with its lowest 50% of atoms held and Al and Ir outermost. In rev-vdW-DF2 it had the lowest surface energy, by only 1 to 3%, of 8 endings of 5 low-index faces that aren't polar, each in its smallest cell, at chemical potentials midway between those of the film's equilibria with its two neighbouring solids. In rev-vdW-DF2's tests of this slab with Cl, CO and an adatom, a finer k-mesh than the energies' moved an energy of adsorption by up to 0.04 eV (2.2%), a wider cell (where the site was the same) by 0.02 eV (1.0%), and more held layers by 0.08 eV (4.1%), where the percentages are of those energies' mean size.", "method": "Plane-wave PAW DFT in our DFT code. rev-vdW-DF2 made the structures and vibrations, from starts that learned potentials proposed, and r²SCAN+rVV10, optB88-vdW and RPBE are single points on those structures. optB88-vdW is close kin to rev-vdW-DF2, so their agreement shows little, and RPBE has no dispersion, so it binds large fragments too weakly. A star marks what is adsorbed. Each fragment is alone in its cell on a clean face, where a film that grows is crowded and rough. Energies are electronic, with no zero-point energy unless they say so. The slab is Al32Ir32, with its lowest 32 atoms held, in a cell of 1.02 nm² by 25 Å, with a dipole correction. Its k-mesh is 2×2 shifted for structures and 3×3 for energies, which are extrapolated from a Gaussian smearing of 0.2 eV. Each energy had a search for lower electronic states. rev-vdW-DF2's also tested for a magnet, and the other methods have spin only where it found one. Wavenumbers are with the slab held still, so by the reduced mass the stretch of a bond to one of its atoms is too low, by up to about half where that atom is much the lighter. Reactants and products are each at their lowest found, and apart, from runs that aren't among those timed here. Atoms count as bonded within 1.22 times the sum of their covalent radii plus 0.1 Å, and hollows of different stacking aren't told apart.", "search": "The learned potential PET-MAD began 32 scans, and refined the lowest, which it also tried at 24 other places. Another learned potential climbed from 32 copies of the lowest tops. DFT tried 2 of the lowest paths, and a lower one may exist. Moves between sites and conformers are taken to be faster than the step. One calculator jumped between all these structures, which is the likely cause of any warning on its trajectory's energy.", "known_errors": ["Against 15 barriers of small molecules on Ru, Rh, Ir and NiAl, derived from measurements (three are those of functionals that match molecular beams, one of them RPBE), the mean absolute error was 0.41 eV (46% of the mean size) in rev-vdW-DF2, 0.50 (55%) in r²SCAN+rVV10, 0.35 (39%) in optB88-vdW and 0.16 (18%) in RPBE. On average rev-vdW-DF2 put the 7 from the gas 0.56 eV (77%) too low, the 5 splittings on the surface 0.29 eV (31%) too low and the 3 recombinations 0.28 eV (22%) too high. In rev-vdW-DF2, 29 differences between them of over 0.2 eV (0.87 on average) were 58% off, and 86% had the right sign. So rev-vdW-DF2 missed our pass mark (0.2 eV and 25%, with differences under 50% off and 85% right in sign). RPBE met it. Trends between faces are barely tested. No measured case had a halogen, a precursor or a large ligand, or was on Mo or a silicide.", "In all 26 whole reactions that were checked against tabulated enthalpies (of metal halides, carbonyls and RuO₄), all four methods put the way from the gaseous precursor to the film too far uphill, by a mean 1.6 to 1.9 eV a molecule (47% to 57% of the mean size). Their spread doesn't show this error, and how it's shared among the steps is unknown.", "A random 162 steps were searched again on PET-MAD alone, about three times as hard and from another seed. In rev-vdW-DF2 its top was over 0.1 eV lower (about 14% of a typical barrier) in 24, and that much higher in 11. Only 10 of the lower ones were converged saddles that lead to the products, and those were at most 0.5 eV lower.", "As a test of the program alone, VASP made r²SCAN+rVV10 single points on the same structures for 1099 steps of smaller fragments without spin. Its barriers differed from our DFT code's by a mean 0.004 eV (0.6% of their mean size), and by at most 0.03."], "outcome": "The top is a saddle that was converged on DFT's forces, with a negative curvature along its mode. DFT relaxations from its two sides gave the structures before and after it. Those could stop at 0.05 eV/Å, so either may be a shelf and no true minimum.", "top_above_the_reactants_eV": {"rev-vdW-DF2": 1.31, "r²SCAN+rVV10": 1.52, "optB88-vdW": 1.19, "RPBE": 1.43, "range": "0.33 eV, 24% of their mean size (0.33 eV without RPBE)"}, "reaction_energy_eV": {"rev-vdW-DF2": 1.21, "r²SCAN+rVV10": 1.41, "optB88-vdW": 1.07, "RPBE": 1.3, "range": "0.34 eV, 27% of their mean size (0.34 eV without RPBE)", "signs": "agree"}, "rates": {"about": "By transition-state theory, at kT/h over the highest in free energy of the top and the two sides, with no tunnelling, diffusion or count of equivalent paths. Where two fragments meet, a constant is per site, and is to be multiplied by both coverages. The adsorbate's atoms vibrate harmonically on a rigid slab, with imaginary modes and those under 50 cm⁻¹ raised to that, which understates the entropy of what is loosely bound.", "°C": [200, 300, 400], "forward": {"rev-vdW-DF2_zero_point_change_to_the_top_eV": -0.06, "rev-vdW-DF2_prefactor_over_the_top_at_300_°C_per_s": "1.3e+13", "log10_rate_constant_per_s": {"rev-vdW-DF2": [-0.3, 2.1, 3.8], "r²SCAN+rVV10": [-2.5, 0.3, 2.2], "optB88-vdW": [1.0, 3.2, 4.7], "RPBE": [-1.5, 1.1, 2.9], "range": [3.5, 2.9, 2.5], "range_without_RPBE": [3.5, 2.9, 2.5]}}, "backward": {"rev-vdW-DF2_zero_point_change_to_the_top_eV": -0.02, "rev-vdW-DF2_prefactor_over_the_top_at_300_°C_per_s": "4.8e+12", "log10_rate_constant_per_s": {"rev-vdW-DF2": [11.7, 11.9, 12.1], "r²SCAN+rVV10": [11.6, 11.8, 12.0], "optB88-vdW": [11.6, 11.8, 12.0], "RPBE": [11.5, 11.8, 11.9], "range": [0.2, 0.1, 0.2], "range_without_RPBE": [0.1, 0.1, 0.1]}}}, "in_rev-vdW-DF2": {"apart": {"Ir(cyclo[CCHCHCHCH])*": "Ir to 2 Al and 1 Ir; C to 1 Ir", "Ir*": "Ir to 2 Al and 2 Ir", "cyclo[CCHCHCHCH]*": "C to 1 Al and 1 Ir; C to 1 Al; C to 1 Ir"}, "along_the_path": {"before": {"eV_against_the_top_on_the_structures_mesh": -0.79, "parting_Ir1–C2_Å": 1.99, "bonded": "Ir to 2 Al and 2 Ir; C to 1 Ir (×3); C to 1 Al"}, "top": {"eV_against_the_top_on_the_structures_mesh": 0.0, "parting_Ir1–C2_Å": 2.63, "bonded": "Ir to 2 Al and 2 Ir; C to 1 Al and 1 Ir; C to 1 Ir"}, "after": {"eV_against_the_top_on_the_structures_mesh": -0.09, "parting_Ir1–C2_Å": 3.16, "bonded": "Ir to 2 Al and 2 Ir; C to 1 Al and 1 Ir; C to 1 Al; C to 1 Ir"}}, "at_the_top": {"bonds_to_the_slab_Å": {"Ir1–Al(s)": [2.34, 2.35], "Ir1–Ir(s)": [2.63, 2.75], "C2–Ir(s)": [2.11], "C2–Al(s)": [2.5], "C9–Ir(s)": [2.21]}, "own_bonds_Å": {"C2–C3": 1.42, "C3–C5": 1.43, "C5–C7": 1.38, "C2–C9": 1.5, "C7–C9": 1.46}, "bader_charge_e": -1.55, "bader_charges_e": {"Ir1": -1.01, "C2": -0.32, "C3": -0.15, "C5": -0.04, "C7": -0.06, "C9": -0.13}, "work_function_eV": {"clean": 5.22, "with_it": 4.74}, "d_band_centre_of_the_bonded_atoms_when_clean_eV": -1.69, "largest_move_of_a_slab_atom_Å": 0.25, "wavenumbers_cm-1": "129i 74 94 107 120 149 203 243 323 563 596 729 788 797 806 811 892 963 1012 1041 1081 1154 1210 1295 1354 1456 2920 3096 3109 3126", "structure_Å": "Ir1 0.00 0.00 1.51; C2 -2.55 0.60 1.74; C3 -3.43 1.37 2.55; H4 -3.42 2.46 2.61; C5 -4.34 0.52 3.26; H6 -5.11 0.87 3.94; C7 -4.09 -0.79 2.90; H8 -4.56 -1.68 3.32; C9 -2.99 -0.83 1.94; H10 -2.21 -1.57 2.18; Al(s) -0.83 -1.45 -0.15; Al(s) 1.06 1.40 -0.04; Ir(s) -1.72 1.15 -0.11; Ir(s) 1.80 -1.21 -0.17; Al(s) -4.28 1.28 0.08; Ir(s) -3.43 -1.23 -0.19"}}, "run_times": ["a search for a fragment's poses with the learned potential PET-MAD (74 atoms): 443 s on 16 vCPUs (Intel Xeon).", "a search for a step's saddles with the learned potential PET-MAD (74 atoms): 951 s on 16 vCPUs (Intel Xeon).", "rev-vdW-DF2 search for a saddle and its ends in our DFT code, with the learned potential PET-MAD choosing the steps (74 atoms): 927 s on 16 vCPUs (Intel Xeon).", "rev-vdW-DF2 relaxation of a slab in our DFT code (64 atoms): 18 s on 16 vCPUs (AMD EPYC).", "rev-vdW-DF2 single point on a slab in our DFT code, with a search for lower electronic states, 3 runs (64 to 74 atoms): 13 to 400 s each on 16 vCPUs (AMD EPYC).", "r²SCAN+rVV10 single point on a slab in our DFT code, with a search for lower electronic states, 2 runs (64 to 74 atoms): 79 to 104 s each on 16 vCPUs (AMD EPYC).", "optB88-vdW single point on a slab in our DFT code, with a search for lower electronic states, 2 runs (64 to 74 atoms): 30 to 34 s each on 16 vCPUs (AMD EPYC).", "RPBE single point on a slab in our DFT code, with a search for lower electronic states, 2 runs (64 to 74 atoms): 19 to 34 s each on 16 vCPUs (AMD EPYC).", "searches for saddles and their ends with a learned potential, and not DFT (74 atoms): 28 s on one shared H100.", "rev-vdW-DF2 force constants of an adsorbate by finite differences in our DFT code, 2 runs (74 atoms): 465 to 536 s each on 16 vCPUs (Intel Xeon)."]}